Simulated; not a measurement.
{"property": "binding energies and charge levels of a defect pair", "host": "polar orthorhombic HfO₂", "formula": "HfO2", "space_group": "Pca2_1", "defect": "La on a site of Hf next to La on a site of Hf", "symbol": "La_Hf–La_Hf", "method": "The defects' values and the gaps are calculated by DFT, and not measured. The main ones are the hybrid HSE06's, with PBE0's and r²SCAN's beside them where those were obtained. The program is the DFT code, a plane-wave PAW code, at 420 eV, with one mean-value k-point in each supercell. In every functional the cell is held at r²SCAN's lattice, and the host's sites and the distances between them are r²SCAN's. At each charge r²SCAN relaxed many starts in the small cell (sites, bonds made or broken, spins and random moves), and the best of those in the main cell. HSE06 then relaxed the best few at the charges that might be stable, with further starts where a carrier might settle on one atom. PBE0, whose gap is wider, relaxed HSE06's lowest states again. Charged cells have Kumagai and Oba's correction (Phys. Rev. B 89, 195205), by our own code, with the static permittivity. Band edges are the perfect crystal's in the same functional, a hybrid's from a coarse mesh plus r²SCAN's change to a fine one, and they aren't shifted to the measured gap. As a check of the size, r²SCAN's lowest structures were relaxed again in the large cell. There is no spin–orbit coupling, dispersion term or vibrational energy. Each run's spin is collinear and fixed. Open shells with no net spin were tried only on dangling bonds in a covalent crystal, or where some moments had turned over by themselves. Holes on separate anions were mostly tried only with parallel spins, so their net spin is undecided.", "known_error": "Against 60 measured levels of pairs, most of them in Si and none a deep one in an oxide, this method's HSE06 missed by 0.09 eV on average and by at most 0.42, so close levels or spins may be in the wrong order, and 14 of the 60 came out metastable or at or beyond a band's edge. Against 18 measured binding energies HSE06 missed by 0.21 eV on average and by at most 0.74, nearly always binding too strongly. Other functionals' values weren't checked against measurements. Levels in wide-gap oxides and nitrides are probably less sure, since they move with the share of exact exchange. The large cell moved about 95% of r²SCAN's levels and bindings by 0.09 eV or less, though it tends to move a layered host's further. Searching 61 defects again, with three times the random moves, found a lower state in HSE06 for 5 of them, by 0.2 to 0.5 eV, and at 7 of 183 stable charges.", "definitions": "The two parts are nearest neighbours of their kinds of site, and an interstitial lies beside its partner or on an atom beside it. A binding energy is the separate parts' energy less the pair's, so it's positive where they attract. At a fixed charge the parts share it in the cheapest way that their counted states allow, which may leave a hole (h⁺) or an electron (e⁻) to the crystal. At a given Fermi level each has its own stable charge, and electrons come and go at that level. A neutral defect is the lowest of its neutral state and its charged ones with their carriers given to the crystal, at the band's edge or self-trapped. Each charge has the lowest sites, shape and spin that were found for it, so a level may join states on unlike sites. Levels are thermodynamic. Stable charges, structures and unlabelled values are HSE06's. A level at or just beyond an edge is of a localised state, and may lie inside the real gap, above all where HSE06's is too narrow. Another functional's values are for the same charges, from its own valence band, and may lie outside its own gap. They're left out where no such state was obtained in it, or its lowest isn't counted. A state isn't counted if a carrier has over 30% of its weight spread on the far half of the atoms, so shallow, hydrogen-like levels are missing, and such a donor or acceptor shows as charged across the gap. Nor is one in which the host breaks down at an extreme charge, by joining its anions with more holes than the parts bring or by further atoms leaving their sites, though most that have a milder charge's shape do count, as do most pairs with v_O at +2. Such states weren't searched in full. A state's energy is its cell's less the perfect cell's, with its electrons exchanged at the valence band's top and no reservoir for its atoms. Its nearest atoms are in Å from its middle. An atom's moment is the spin in its share of the cell, which can be a neighbour's dangling bond's. A small v is a vacancy.", "notes_with_values_in_HSE06_unless_they_name_another_method": ["At charges of +5 and above the search is much less sure in this polar host. In HSE06, like defects in polar HfO₂ and Hf₀.₅Zr₀.₅O₂ differed there by up to 2 eV.", "Some of these results are doubtful; see the notes after them."], "band_gap_eV": {"HSE06": 6.08, "PBE0": 6.85, "r2SCAN": 4.94}, "binding_energies": {"at_fixed_charge": [{"reaction": "La_Hf(+1) + La_Hf(+1) → La_Hf–La_Hf(+2)", "doubt": "Undecided, since in HSE06 it would move by -0.9 eV with the rearranged states that aren't counted.", "binding_eV": {"HSE06": 0.42, "PBE0": 0.42, "r2SCAN": -0.01, "r2SCAN_in_the_large_cell": 0.02}}, {"reaction": "La_Hf(0) + La_Hf(+1) → La_Hf–La_Hf(+1)", "doubt": "Undecided, since in HSE06 it would move by -0.5 eV with the rearranged states that aren't counted.", "binding_eV": {"HSE06": 0.53, "PBE0": 0.54, "r2SCAN": 0.07, "r2SCAN_in_the_large_cell": 0.06}}, {"reaction": "La_Hf(0) + La_Hf(0) → La_Hf–La_Hf(0)", "doubt": "Undecided, since in HSE06 it would move by -0.3 eV with the rearranged states that aren't counted.", "binding_eV": {"HSE06": 0.43, "PBE0": 0.43, "r2SCAN": 0.01, "r2SCAN_in_the_large_cell": 0.0}}, {"reaction": "La_Hf(-1) + La_Hf(-1) → La_Hf–La_Hf(-2)", "binding_eV": {"HSE06": -0.11, "PBE0": -0.11, "r2SCAN": -0.1, "r2SCAN_in_the_large_cell": -0.09}}], "by_fermi_level_in_HSE06": [{"fermi_level": "the host's own trapped hole's", "reaction": "La_Hf(+2) + La_Hf(+2) + 2 e⁻ → La_Hf–La_Hf(+2)", "doubt": "Undecided, since in HSE06 it would move by -0.9 eV with the rearranged states that aren't counted.", "binding_eV": {"HSE06": 0.25}}, {"fermi_level": "mid-gap", "reaction": "La_Hf(-1) + La_Hf(-1) → La_Hf–La_Hf(-2)", "binding_eV": {"HSE06": -0.11}}, {"fermi_level": "the conduction band's bottom", "reaction": "La_Hf(-1) + La_Hf(-1) → La_Hf–La_Hf(-2)", "binding_eV": {"HSE06": -0.11}}], "between_neutral_defects_in_HSE06": {"binding_eV": {"HSE06": 0.43}, "with_their_carriers_in_the_crystal": []}}, "stable_charges_in_HSE06": [2, 1, 0, -2], "charge_transition_levels": [{"transition": "(+2/+1)", "above_valence_band_eV": {"HSE06": 0.47, "PBE0": 0.85, "r2SCAN": -0.08, "r2SCAN_in_the_large_cell": -0.03}, "below_conduction_band_in_HSE06_eV": 5.61}, {"transition": "(+1/0)", "above_valence_band_eV": {"HSE06": 0.69, "PBE0": 1.07, "r2SCAN": 0.07, "r2SCAN_in_the_large_cell": 0.06}, "below_conduction_band_in_HSE06_eV": 5.4}, {"transition": "(0/-2)", "above_valence_band_eV": {"HSE06": 1.02, "PBE0": 1.4, "r2SCAN": 0.2, "r2SCAN_in_the_large_cell": 0.2}, "below_conduction_band_in_HSE06_eV": 5.07}], "levels_of_metastable_charges_between": [{"transition": "(0/-1)", "above_valence_band_eV": {"HSE06": 1.13, "r2SCAN": 0.15}, "below_conduction_band_in_HSE06_eV": 4.95}, {"transition": "(-1/-2)", "above_valence_band_eV": {"HSE06": 0.9, "r2SCAN": 0.25}, "below_conduction_band_in_HSE06_eV": 5.18}], "parts_alone": {"La_Hf": {"stable_charges_in_HSE06": [2, 1, 0, -1], "charge_transition_levels": [{"transition": "(+2/+1)", "above_valence_band_eV": {"HSE06": 0.38, "PBE0": 0.76, "r2SCAN": -0.21, "r2SCAN_in_the_large_cell": -0.18}, "below_conduction_band_in_HSE06_eV": 5.7}, {"transition": "(+1/0)", "above_valence_band_eV": {"HSE06": 0.59, "PBE0": 0.97, "r2SCAN": 0.0, "r2SCAN_in_the_large_cell": 0.01}, "below_conduction_band_in_HSE06_eV": 5.5}, {"transition": "(0/-1)", "above_valence_band_eV": {"HSE06": 0.75, "PBE0": 1.13, "r2SCAN": 0.15, "r2SCAN_in_the_large_cell": 0.16}, "below_conduction_band_in_HSE06_eV": 5.34}]}}, "states": [{"method": "HSE06", "charge": 2, "stable_for_fermi_levels_eV": [0.0, 0.47], "net_spin_μB": 2, "structure": "One La lies on a 7-fold site of Hf, with 8 O at 2.30 to 2.84 Å. One La lies on a 7-fold site of Hf, with 8 O at 2.28 to 3.01 Å. Those two atoms are 3.66 Å apart. Of the host's other atoms, these have drawn together: O–O from 2.52 to 1.46 Å and Hf–O from 3.25 to 2.37 Å. Its largest moments, in μB, are 0.57 on O, 0.55 on O, 0.37 on O and 0.37 on O.", "energy_eV": {"HSE06": 18940.838}, "of_which_Kumagai_Oba_correction_eV": 0.122, "nearest_atoms": ["La 0.06 1.33 1.25", "La -0.06 -1.33 -1.25", "O 1.45 -0.17 -0.01", "O -1.30 0.05 2.59", "O 0.75 -3.34 -2.05", "O 2.00 2.31 0.38", "O 0.84 2.22 3.28", "O -0.76 -2.27 0.79", "O -1.55 0.06 -0.05", "O -1.31 0.18 -2.66", "O 1.52 -0.13 -2.64", "O 1.44 -0.24 2.57", "O -2.20 -2.32 -2.11", "O -0.96 3.60 0.45", "O -1.74 2.68 2.99", "O 1.42 -5.25 -2.55", "O -4.44 -2.87 -2.02"], "next_state_found": {"method": "HSE06", "higher_by_eV": {"HSE06": 0.04}, "net_spin_μB": 2, "structure": "One La lies on a 7-fold site of Hf, with 8 O at 2.28 to 2.82 Å. One La lies 0.33 Å from a 7-fold site of Hf, with 9 O at 2.27 to 3.19 Å. Those two atoms are 3.62 Å apart. Of the host's other atoms, these have drawn together: Hf–O from 3.52 to 2.89 Å, O–O from 2.52 to 1.45 Å and Hf–O from 3.25 to 2.28 Å. Its largest moments, in μB, are 0.58 on O, 0.51 on O, 0.40 on O and 0.36 on O."}}, {"method": "HSE06", "charge": 1, "stable_for_fermi_levels_eV": [0.47, 0.69], "net_spin_μB": 1, "structure": "One La lies on a 7-fold site of Hf, with 8 O at 2.28 to 2.89 Å. One La lies 0.32 Å from a 7-fold site of Hf, with 9 O at 2.26 to 3.19 Å. Those two atoms are 3.64 Å apart. Of the host's other atoms, these have drawn together: Hf–O from 3.52 to 2.89 Å, O–O from 2.52 to 1.45 Å and Hf–O from 3.25 to 2.31 Å. Its largest moments, in μB, are 0.51 on O and 0.41 on O.", "energy_eV": {"HSE06": 18941.312}, "of_which_Kumagai_Oba_correction_eV": 0.054, "nearest_atoms": ["La -0.02 -1.20 1.37", "La 0.02 1.20 -1.37", "O 0.63 -0.92 -1.89", "O -1.39 -2.45 2.68", "O 1.51 2.46 -2.57", "O 0.73 -0.29 3.39", "O 1.29 2.43 0.15", "O 1.84 -0.16 0.40", "O -1.10 1.18 0.70", "O -2.03 0.20 -2.00", "O -1.36 2.78 -2.48", "O -1.56 -2.45 -0.02", "O 1.36 -2.73 2.67", "O 1.28 -2.81 0.05", "O -1.32 2.53 0.21", "O -1.84 0.19 3.13", "O 1.33 -2.75 -2.45"], "next_state_found": {"method": "HSE06", "higher_by_eV": {"HSE06": 0.04}, "net_spin_μB": 1, "structure": "One La lies on a 7-fold site of Hf, with 8 O at 2.30 to 2.81 Å. One La lies on a 7-fold site of Hf, with 8 O at 2.22 to 3.01 Å. Those two atoms are 3.63 Å apart. Of the host's other atoms, these have drawn together: O–O from 2.52 to 1.45 Å and Hf–O from 3.25 to 2.34 Å. Its largest moments, in μB, are 0.53 on O and 0.42 on O."}}, {"method": "HSE06", "charge": 0, "stable_for_fermi_levels_eV": [0.69, 1.02], "net_spin_μB": 0, "structure": "One La lies on a 7-fold site of Hf, with 8 O at 2.29 to 2.89 Å. One La lies on a 7-fold site of Hf, with 9 O at 2.17 to 3.23 Å. Those two atoms are 3.64 Å apart. Of the host's other atoms, these have drawn together: Hf–O from 3.52 to 2.87 Å, O–O from 2.52 to 1.45 Å and Hf–O from 3.25 to 2.29 Å.", "energy_eV": {"HSE06": 18941.998}, "of_which_Kumagai_Oba_correction_eV": 0, "nearest_atoms": ["La -0.01 -1.22 1.35", "La 0.01 1.22 -1.35", "O 0.64 -0.78 -1.90", "O -1.37 -2.49 2.68", "O 1.55 2.44 -2.57", "O 1.88 -0.23 0.42", "O 1.31 2.40 0.18", "O 0.74 -0.34 3.38", "O -1.12 1.19 0.70", "O -1.38 2.78 -2.49", "O -2.05 0.18 -1.99", "O -1.54 -2.50 -0.02", "O 1.27 -2.85 0.04", "O 1.37 -2.77 2.67", "O -1.34 2.55 0.25", "O -1.82 0.15 3.14"], "next_state_found": {"method": "HSE06", "higher_by_eV": {"HSE06": 0.08}, "net_spin_μB": 0, "structure": "One La lies on a 7-fold site of Hf, with 8 O at 2.21 to 3.03 Å. One La lies on a 7-fold site of Hf, with 8 O at 2.30 to 2.89 Å. Those two atoms are 3.65 Å apart. Of the host's other atoms, these have drawn together: O–O from 2.52 to 1.45 Å and Hf–O from 3.25 to 2.33 Å."}}, {"method": "HSE06", "charge": -1, "stable_for_fermi_levels_eV": null, "net_spin_μB": 1, "structure": "One La lies on a 7-fold site of Hf, with 8 O at 2.20 to 3.03 Å. One La lies on a 7-fold site of Hf, with 8 O at 2.22 to 3.02 Å. Those two atoms are 3.55 Å apart. Its largest moments, in μB, are 0.52 on O and 0.43 on O.", "energy_eV": {"HSE06": 18943.131}, "of_which_Kumagai_Oba_correction_eV": 0.119}, {"method": "HSE06", "charge": -2, "stable_for_fermi_levels_eV": [1.02, 6.08], "net_spin_μB": 0, "structure": "One La lies on a 7-fold site of Hf, with 8 O at 2.23 to 2.78 Å. One La lies on a 7-fold site of Hf, with 8 O at 2.26 to 2.95 Å. Those two atoms are 3.76 Å apart.", "energy_eV": {"HSE06": 18944.036}, "of_which_Kumagai_Oba_correction_eV": 0.344, "nearest_atoms": ["La 1.39 0.01 -1.27", "La -1.39 -0.01 1.27", "O 0.46 1.74 -2.31", "O -0.33 1.65 0.16", "O 0.10 -1.37 0.00", "O 0.03 -1.24 2.61", "O -3.34 0.97 0.39", "O 3.37 0.96 -2.13", "O -2.09 0.91 3.34", "O 2.11 0.92 0.81", "O 2.63 -1.59 -2.64", "O -2.77 -1.54 2.58", "O -2.66 -1.59 -0.10", "O -0.23 -1.24 -2.64", "O 2.81 -1.54 0.05", "O 0.50 1.51 2.95"], "next_state_found": {"method": "HSE06", "higher_by_eV": {"HSE06": 0.18}, "net_spin_μB": 0, "structure": "One La lies on a 7-fold site of Hf, with 8 O at 2.20 to 2.91 Å. One La lies on a 7-fold site of Hf, with 8 O at 2.23 to 3.02 Å. Those two atoms are 3.67 Å apart."}}], "search": {"charges_tried": [-8, -7, -6, -5, -4, -3, -2, -1, 0, 1, 2], "r2SCAN_relaxations_in_the_small_cell": 601, "r2SCAN_relaxations_in_the_main_cell": 76, "HSE06_relaxations": 69}, "host_crystal": {"lattice": "relaxed in r²SCAN", "primitive_cell_Å": ["0.0000 5.0304 0.0000", "0.0000 0.0000 5.0591", "5.2463 0.0000 0.0000"], "atoms_Å": ["Hf 0.1704 1.1720 0.0018", "Hf 5.0759 3.8585 2.5313", "Hf 2.4527 1.1720 2.5313", "Hf 2.7936 3.8585 0.0018", "O 0.6975 2.1630 1.8247", "O 4.5489 2.8675 4.3542", "O 1.9257 2.1630 4.3542", "O 3.3206 2.8675 1.8247", "O 1.2181 4.8348 3.7957", "O 4.0283 0.1956 1.2662", "O 1.4051 4.8348 1.2662", "O 3.8412 0.1956 3.7957"], "static_permittivity_in_r2SCAN_xx_yy_zz": [19.2, 23.7, 22.0], "supercells": {"small": {"atoms": 96, "nearest_image_Å": 10.5}, "main": {"atoms": 144, "nearest_image_Å": 12.4, "matrix": [[-2, 1, -1], [1, -2, -1], [-1, -2, 1]], "k_point": [0.188, 0.187, -0.25]}, "large": {"atoms": 312, "nearest_image_Å": 16}}}, "notes_on_the_results": {"notes_with_values_in_HSE06_unless_they_name_another_method": ["In HSE06 this host's cell holds several electrons about 0.5 eV under the conduction band even around isovalent Zr, so a level within 0.7 eV of that band may be partly the host's own.", "La_Hf–La_Hf(+2) has more bonds between the host's anions than at -2, so its further holes may be held by the rearranged host as much as by the defect.", "La_Hf–La_Hf(+1) has more bonds between the host's anions than at -2, so its further holes may be held by the rearranged host as much as by the defect.", "As the cell gives it, La_Hf–La_Hf would also take the charge -4 and -6 within 0.7 eV of the conduction band. That isn't counted, as those electrons may be the host's own, and so may those of any level as near to that band.", "La_Hf(+2) has another spin within 0.1 eV, so its spin is undecided.", "As the cell gives it, La_Hf would also take the charge -3, -5 and -7 within 0.7 eV of the conduction band. That isn't counted, as those electrons may be the host's own, and so may those of any level as near to that band.", "La_Hf(-3) has a state in which atoms of the host have left their sites to take the further electrons, which isn't counted. It would lie under the more positive charges for a Fermi level above 5.87 eV.", "La_Hf(+1) has a state in which atoms of the host have joined or left their sites to take the further holes, which isn't counted. It would lie under the less positive charges for a Fermi level below 0.90 eV. The state that is given lies 0.47 eV above it.", "La_Hf(+2) has a state in which atoms of the host have joined or left their sites to take the further holes, which isn't counted. It would lie under the less positive charges for a Fermi level below 0.72 eV. The state that is given lies 0.47 eV above it.", "In HSE06 the host traps a hole by itself, 0.30 eV from the band's edge, so a further one that a defect holds no more than 0.05 eV deeper isn't counted."]}, "run_times": ["search of many r²SCAN relaxations, four at a time, in the small cell, 12 runs (96 atoms): 1,758 to 3,616 s each on 16 vCPUs (AMD EPYC).", "r²SCAN relaxation, in the main cell, 77 runs: 77 to 753 s each on 8 vCPUs (AMD EPYC).", "HSE06 band edges, in the primitive cell (12 atoms): 27 s on 32 vCPUs (AMD EPYC).", "r²SCAN band edges, in the primitive cell, 2 runs (12 atoms): 8 to 29 s each on 32 vCPUs (AMD EPYC).", "HSE06 relaxation, in the main cell, 70 runs: 7 to 34 s each on one H100.", "HSE06 relaxation, in the main cell, which ended unfinished: 20 s on one H100.", "r²SCAN relaxation, in the large cell, 8 runs: 5 to 22 s each on one H100.", "PBE0 relaxation, in the main cell, 8 runs: 6 to 19 s each on one H100.", "PBE0 band edges, in the primitive cell (12 atoms): 25 s on 32 vCPUs (AMD EPYC)."]}